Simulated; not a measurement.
{"formula": "FeIrCuGa", "space_group": "F-43m", "property": "magnetocrystalline anisotropy and orbital moments", "method": {"name": "r²SCAN with spin–orbit coupling, by second variation with a local stand-in for r²SCAN's exchange–correlation kernel in the spins' response", "program": "dft", "known_error": "We haven't tested its orbital moments against measurements."}, "notes": ["Orbital moments are means over a site's atoms, within atomic spheres, in second variation, and positive where parallel to the atom's spin.", "The finest k-mesh has 729 points, with 42 empty bands and a smearing of 0.1 eV.", "The remaining notes are on the crystal's structure and ground state.", "r²SCAN puts the magnetic metals Cr, Fe and Co too low in energy beside many of their compounds, so one that has been made can seem unstable, most of all where that element is among its competing phases.", "r²SCAN can give a metal moments that are too large, or that the real one lacks, and can choose the wrong order."], "structure": {"cell": {"a": 5.943}, "sites": [["Fe", "4a", 0, 0, 0], ["Ir", "4c", 0.25, 0.25, 0.25], ["Cu", "4d", 0.75, 0.75, 0.75], ["Ga", "4b", 0.5, 0.5, 0.5]], "relaxed_in": "r²SCAN", "starting_structure": "a calculated one from the Open Quantum Materials Database"}, "values": {"anisotropy_constant_MJ_per_m3": null, "spin_magnetisation_T": 0.72, "orbital_moments_μB": {"spins along a": {"Fe": 0.074, "Ir": 0.007, "Cu": -0.002}}}, "ground_state": {"method": "r²SCAN", "program": "dft", "energy_above_hull_meV_per_atom": 77, "magnetic_order": "ferromagnetic"}, "notes_on_the_results": {"notes": ["Spin–orbit coupling is added to the collinear state by second variation. In r²SCAN the spin moments within atomic spheres are Fe 3.09, Ir 0.29 μB.", "The crystal and its order are cubic, so to second order in the coupling no direction is favoured. The fourth-order constant that is left isn't calculated. In a metal it is usually some hundredths of a MJ/m³, but can be much more where an atom has a large orbital moment."]}, "run_times": {"this_property": ["r²SCAN single point with force-theorem magnetic anisotropy (4 atoms, 9×9×9 k-mesh, spin-polarised): 40 s on 4 vCPUs (Intel Xeon)."]}}